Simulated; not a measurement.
{"formula": "Ba2ErSbO6", "space_group": "Fm-3m", "property": "large polarons", "method": {"name": "r²SCAN, by Fröhlich's model and Feynman's solution of it, from the band masses, the Born charges and the vibrations at Γ", "program": "our DFT code", "known_error": "In our tests on six simple semiconductors and halides, the electrons' coupling lay within 20% of the value that follows from measurements in five (listed by Devreese, arXiv:cond-mat/0004497) and was half of it in CuCl (whose measured phonon we took from memory), and holes, edges of d or f bands and compounds of Pb, Bi or Po weren't tested; none of those tests used our PAW files with 4f in the core."}, "notes": ["Spin–orbit coupling is left out. Where an edge is made of the levels of Sb, other than s levels, it can change that carrier's mass severalfold, and the other values change with the mass.", "With 4f held in the core, the band edges are those of the other electrons, and the real crystal may have a 4f level between them.", "Masses are in electron masses, at the polar phonons' energy from each band edge, and α is the Fröhlich coupling. The model leaves out short-range forces, which can trap a carrier whatever its α.", "The remaining notes are on the crystal's structure and ground state.", "Er is calculated as trivalent, with its 4f electrons held in the core, so their moment and levels are left out. Its PAW file is pslibrary's, regenerated with an added f projector that was set by agreement with VASP.", "The gap in r²SCAN is usually too narrow, but the 4f levels that are left out, above all Pr's and Tb's, can really lie inside a wide gap, and make the real one narrower still.", "The ground state's values with spin–orbit coupling are our DFT code's without it, plus the changes that VASP finds in r²SCAN, since our DFT code can't add it with our PAW files that hold 4f electrons in the core."], "caution": "Some of these results are doubtful; see the notes after them.", "structure": {"cell": {"a": 8.393}, "sites": [["Ba", "8c", 0.25, 0.25, 0.25], ["Er", "4a", 0, 0, 0], ["Sb", "4b", 0.5, 0.5, 0.5], ["O", "24e", 0.2626, 0, 0]], "relaxed_in": "r²SCAN", "starting_structure": "a measured one from the Crystallography Open Database"}, "values": {"electron_frohlich_coupling": 2.05, "electron_polaron_binding_meV": 118, "electron_polaron_mass_m_e": 0.59, "hole_frohlich_coupling": 4.62, "hole_polaron_binding_meV": 278, "hole_polaron_mass_m_e": 7.5, "mean_longitudinal_polar_phonon_meV": 56}, "ground_state": {"method": "r²SCAN", "program": "our DFT code", "energy_above_hull_meV_per_atom": 0, "magnetic_order_without_4f_moments": "none"}, "notes_on_the_results": {"notes": ["ε∞ is 3.96 and ε₀ is 20.5, and 1/ε∞ − 1/ε₀, as a mean over directions, is 0.203. The longitudinal polar modes that screen most lie between 30 and 88 meV.", "Electrons, at Γ: the conductivity mass is 0.40, and α uses ⟨√m⟩² = 0.40. Summed over the polar modes, α is 2.05, and with a mean phonon of 56 meV the length √(ħ/2mω) is 13.1 Å. The polaron is bound by 118 meV, and its mass is 0.59.", "Holes, at Γ: the conductivity mass is 2.0, and α uses ⟨√m⟩² = 2.0, over 3 bands. Summed over the polar modes, α is 4.62, and with a mean phonon of 56 meV the length √(ħ/2mω) is 5.8 Å. The polaron is bound by 278 meV, and its mass is 7.5. The bands' mixing, which is left out, would make the polaron heavier. By direction and band, the masses run from about 0.95 to 16 or more, so one mass stands for them only roughly. So heavy a carrier, with so short a length, may really be a small polaron, which this model doesn't describe."]}, "run_times": {"this_property": ["Our DFT code, r²SCAN DFPT Γ-point phonons, permittivity and Born charges with their ground state (10 atoms, 4×4×4 k-mesh, 4×4×4 k-mesh for the field's response in a reduced basis, 8×8×8 k-mesh for the sum of the electric susceptibility): 3.4 min on 4 vCPUs (AMD EPYC).", "Our DFT code, r²SCAN single point with band energies (10 atoms, 4×4×4 k-mesh, bands at 49 k-points): 10 s on 4 vCPUs (AMD EPYC).", "Together these used 14 vCPU-minutes."]}}